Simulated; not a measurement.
{"formula": "La2MgNiO6", "space_group": "R-3", "property": "point defect", "of": {"defect": "Ni vacancy"}, "method": {"name": "HSE06 supercell at one k-point, with the atoms held where r²SCAN left them after a search in PBEsol, and corrected for its size", "program": "VASP 6.6.1, with our DFT code for the band gap and the permittivities, and pydefect 0.10.1 for the correction"}, "notes": ["Charges from +2 to −4 were calculated, in a supercell of 80 atoms whose images lie 10.8 Å apart. There, at one mean-value k-point, away from Γ, VASP relaxed 52 defect structures with PBEsol, and then, with r²SCAN, the best at each charge that the defect held. A relaxation stops, often at its first step in the second functional, once it is predicted to gain under 4 meV more in the first or 8 meV in the second, and that gain is counted. One that runs out of steps may have up to 50 meV left. The size correction (after Kumagai and Oba) uses a static permittivity of 22 to 27 by axis.", "At a charge of −2 or above, the vacancy's holes can bond the anions around it in many ways. So further starting structures brought those anions together, or moved one towards the empty site. The most promising new structures, if any, were also relaxed in r²SCAN, and count where it finds them clearly lower. A still lower one isn't ruled out.", "Each charge's spin was chosen at a k-point that splits degenerate levels, and in PBEsol unless another came close there, so a higher one may be the true one. Only the nearest neighbours are listed, so longer bonds may be left out. The host's Ni may turn high-spin beside a defect, which wasn't sought, so lower states may have been missed.", "In such a compound of Ni, HSE06's gap may be too wide as well as too narrow, and the levels' depths err with it.", "The remaining notes are on the crystal's structure and ground state.", "The gap in r²SCAN is typically 20 to 30% too narrow, by our tests."], "caution": "Some of these results are doubtful; see the notes after them.", "values": {"host_band_gap_eV": 2.67, "stable_charges": null, "transition_levels": [{"charges": "+2/0", "above_valence_band_eV": 0.56, "below_conduction_band_eV": 2.11}, {"charges": "0/-2", "above_valence_band_eV": null, "below_conduction_band_eV": null}, {"charges": "-2/-4", "above_valence_band_eV": null, "below_conduction_band_eV": null}]}, "structure": {"cell": {"a": 5.474, "c": 13.174}, "sites": [["La", "6c", 0, 0, 0.2508], ["Mg", "3a", 0, 0, 0], ["Ni", "3b", 0, 0, 0.5], ["O", "18f", 0.0152, 0.4572, 0.2475]], "relaxed_in": "r²SCAN", "starting_structure": "a calculated one from the Materials Project"}, "ground_state": {"method": "r²SCAN", "program": "our DFT code", "energy_above_hull_meV_per_atom": 0, "magnetic_order": "none"}, "notes_on_the_results": {"notes": ["VASP then ran HSE06 on eight of the defect's structures and on the perfect cell, with the atoms held. Those are the states that were stable in r²SCAN or might become so, and the hybrid hasn't tested any other charge. The valence-band top is the perfect cell's highest level, moved by r²SCAN's step from its k-point to the true top, and the gap of 2.7 eV is HSE06's by our DFT code.", "A hybrid can put a charge's structures and spins in another order than r²SCAN does, and tends to favour bonds between anions. So any other one that r²SCAN had relaxed was to be repeated too, if by r²SCAN's differences of energy it would come within 0.2 eV of being stable in HSE06, or within 0.8 eV where it has more such bonds than r²SCAN's choice. That added two runs, at a charge of +2 and +1. For the charge of +1, a state with one more such bond and one unpaired electron lies 0.17 eV below the first one that HSE06 ran, and takes its place. r²SCAN had put it 0.22 eV above its own choice.", "The level (+2/0) lies 0.56 eV above the valence-band top and 2.11 eV below the conduction-band bottom. It takes more than one electron at once (negative U), and there the charge +1 lies 0.15 eV higher.", "At a charge of −4, its 6 nearest O (at first 1.87 Å away) move about 0.2 Å outwards. At a charge of −2, its 6 nearest O (at first 1.87 Å away) move by up to 0.3 Å outwards and 0.2 Å inwards, and two O have formed a bond of 1.50 Å. At a charge of 0, one O atom nearby moves 1.4 Å towards the site, and then has 2 O at 1.47 Å. At a charge of +2, with four unpaired electrons and 83% of the atoms' spin on six O, its 6 nearest O (at first 1.87 Å away) move by up to 0.2 Å outwards and 0.3 Å inwards, and two O have formed a bond of 1.36 Å.", "At a charge of +2, HSE06 leaves a force of 1.5 eV/Å, net of any in the perfect cell, on an atom, so that state might gain up to some tenths of an eV by relaxing.", "The study in r²SCAN has these doubts, which the hybrid hasn't tested. With the Fermi level at the conduction-band bottom, Mg on Ni's site and a distant vacancy of Mg together cost 2.8 eV less, so there this vacancy may turn into such a pair.", "Separate calculations, on this crystal or similar ones, suggest that, at a charge of −1, −2, −3 or −4, the vacancy may have a lower structure than this search found, in which an atom of another element has left its own site for the empty one. So the values that this is estimated to change most aren't given, and others may be off by some tenths of an eV. The other values and notes are for the structures that were found, which may persist behind a barrier that wasn't calculated."], "on_the_method": {"known_error": "This sort of defect wasn't checked systematically, but donors' levels deeper than 0.1 eV were 0.3 eV from measured ones on average, and anion vacancies' 0.5 eV."}}, "run_times": {"this_property": ["Our DFT code, r²SCAN single point (10 atoms, 98 k-points): 15 s on 4 vCPUs (Intel Xeon).", "Our DFT code, HSE06 single point with band energies (10 atoms, 98 k-points, bands at 1 k-point): 42 s on 16 vCPUs (Intel Xeon).", "Our DFT code, r²SCAN single point with band energies (10 atoms, 162 k-points, bands at 4 k-points): 8 s on 4 vCPUs (Intel Xeon).", "Our DFT code, r²SCAN DFPT Γ-point phonons, permittivity and Born charges with their ground state (10 atoms, 5×5×5 k-mesh, further k-points of its own for the field's response): 14 s on 16 vCPUs (AMD EPYC).", "pydefect, finite-size charge corrections, 62 runs: 2 to 7 s each on 4 vCPUs, summing to 2.6 min.", "Its runs, timed or not, include those on the perfect crystal, and the semilocal search for the defect's structures."]}}